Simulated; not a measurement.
{"formula": "NaOH·H2O", "space_group": "Pbca", "property": "relaxed structure and formation energy", "method": {"name": "r²SCAN+rVV10", "program": "dft", "known_error": "On layered crystals in our tests, it missed measured formation enthalpies by 0.08 eV per atom and volumes by 1.9% on average. Its competing phases and elements may have used any of our builds. Put on one zero, their energies agreed within 0.13 meV per atom in nine of ten, but about one magnetic run in fifty ended in another state."}, "notes": ["A learned potential took the relaxation's first steps, and DFT finished it. No distortion of lower symmetry was looked for, except any that an order of spins or orbitals brings, so the crystal may be unstable against one.", "The hull is built from a list of measured and predicted phases of these elements, in the same method. Most of those were relaxed by a learned potential and then loosely by DFT, which in a few left the potential's cell as it was.", "The formation energy leaves out zero-point energy, which matters with so much hydrogen.", "A label such as O1 counts that element's sites, in the structure's order.", "The formation energy is relative to bcc Na, O₂ molecules and H₂ molecules.", "The gap in r²SCAN+rVV10 is typically 20 to 30% too narrow, by our tests."], "structure": {"cell": {"a": 5.877, "b": 11.24, "c": 6.185}, "sites": [["Na", "8c", 0.2166, 0.0541, 0.1383], ["O", "8c", 0.0397, 0.6123, 0.8663], ["O", "8c", 0.1347, 0.6322, 0.4567], ["H", "8c", 0.049, 0.6337, 0.7089], ["H", "8c", 0.1154, 0.131, 0.5733], ["H", "8c", 0.1184, 0.7161, 0.4237]], "relaxed_in": "r²SCAN+rVV10", "before_relaxation": {"source": "a calculated one from the Materials Project", "space_group": "Pbca", "cell": {"a": 6.002, "b": 11.253, "c": 6.116}, "sites": [["Na", "8c", 0.1996, 0.0559, 0.1419], ["O", "8c", 0.0561, 0.6188, 0.8785], ["O", "8c", 0.1463, 0.6291, 0.4637], ["H", "8c", 0.0683, 0.6344, 0.7166], ["H", "8c", 0.1015, 0.13, 0.569], ["H", "8c", 0.1273, 0.7132, 0.4321]]}}, "values": {"formation_energy_eV_per_atom": -1.298, "energy_above_hull_meV_per_atom": 0, "cohesive_energy_eV_per_atom": 3.6, "band_gap_eV": 4.98, "gap_is_direct": false, "least_direct_gap_eV": 5.0, "density_g_per_cm3": 1.89, "volume_Å3_per_atom": 8.51, "magnetic_order": "none", "dimensions_of_bonding": 2, "is_polar": false, "nearest_neighbours_Å": {"O–H": 0.97, "Na–O": 2.3}, "neighbours": {"Na": "6 O at 2.30 to 2.67 Å", "O1": "2 H at 1.00 and 1.01 Å (111° apart) and 3 Na (1 at 2.30, 1 at 2.56 and 1 at 2.67 Å)", "O2": "1 H at 0.97 Å and 3 Na (1 at 2.32, 1 at 2.33 and 1 at 2.43 Å)", "H1": "1 O at 1.00 Å, facing 1 O at 1.64 Å (O–H···O 159°)", "H2": "1 O at 1.01 Å, facing 1 O at 1.64 Å (O–H···O 168°)", "H3": "1 O at 0.97 Å, facing 1 O at 2.02 Å (O–H···O 172°)"}, "shortest_distances_of_other_pairs_Å": {"Na–Na": 3.25}, "lowest_mixture_of_other_formulas": [{"formula": "Na2(OH)2·7H2O", "space_group": "P2_1/c", "share_of_atoms": 0.643, "formation_energy_eV_per_atom": -1.181, "structure_is_from": "the Materials Project"}, {"formula": "NaOH", "space_group": "Pbcm", "share_of_atoms": 0.357, "formation_energy_eV_per_atom": -1.471, "structure_is_from": "the Materials Project"}], "energy_above_that_mixture_meV_per_atom": -13}, "measured": ["Measured: density 1710 kg/m³.", "Measured: density 1.72 g/cm³ (orthorhombic).", "Measured: formation enthalpy -732.7 kJ/mol for NaOH(H2O), or -1.266 eV/atom (298 K).", "Measured: formation enthalpy -732.7 kJ/mol for NaOH(H2O) (298 K).", "Measured: formation enthalpy -175.4 kcal/mol for NaOH(H2O)."], "notes_on_the_results": {"notes": ["Through its 6 O, Na shares edges with 6 Na.", "The strongest bonds, judged by their lengths, form layers, and the shortest contact between those is O–H at 2.02 Å. Between atoms other than H it is O–O at 2.98 Å.", "Another structure of this formula, one built by analogy with a form of LiO₂H₃, in space group P-1, lies 2 meV per atom below the crystal, which counts as a tie, and its volume is about 3% smaller.", "The relaxed crystal is itself among the listed phases, one from the Materials Project, and the Materials Project or the COD lists a sample in its space group.", "No moments survive from a start with parallel spins.", "The band gap is indirect, from a point near k = (0, 0, 0.25) to Γ. At their nearest, the two edges' k-points lie 0.25 Å⁻¹ apart. The least direct gap lies at Γ. Here k is in the reciprocal axes of the conventional cell."]}, "run_times": {"relaxation_and_ground_state": ["The learned potential PET-MAD, first guess at the structure, which DFT may not use (48 atoms): 10 s on 4 vCPUs (Intel Xeon).", "r²SCAN+rVV10 single point (48 atoms, 24 k-points, spin-polarised): 10 s on 16 vCPUs (AMD EPYC).", "r²SCAN+rVV10 relaxation, 2 runs (48 atoms): 18 s (24 k-points, 10 steps) and 18 s (100 k-points, 2 steps) on 16 vCPUs (AMD EPYC).", "r²SCAN+rVV10 single point with band energies, 2 runs (48 atoms, 24 k-points): 13 s (bands at 11 k-points) and 14 s (bands at 55 k-points) on 16 vCPUs (AMD EPYC).", "Together these used 20 vCPU-minutes."]}}